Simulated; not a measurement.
{"formula": "GaAl3N4", "space_group": "P-43m", "property": "surface energy and band edges", "of": {"face": "(2 2 1)", "terminations": ["2 N, with 2 Al at 0.36 Å beneath it as cut", "GaAl, with 2 N at 0.38 Å beneath it as cut"]}, "method": {"name": "r²SCAN on a slab", "program": "dft"}, "notes": ["The cut breaks 10.3 Al–N (1.89 Å) and 3.4 Ga–N (1.95 Å) bonds per nm², for the two new faces together.", "The slab's two sides differ, so its energy and stress are their means, and any pair of numbers is in the order of the terminations.", "The slab is bare and stoichiometric. A learned potential (PET-OMat) chose its cut.", "The remaining notes are on the crystal's structure and ground state.", "The gap in r²SCAN is typically 20 to 30% too narrow, by our tests."], "caution": "Some of these results are doubtful; see the notes after them.", "structure": {"cell": {"a": 4.401}, "sites": [["Ga", "1a", 0, 0, 0], ["Al", "3c", 0, 0.5, 0.5], ["N", "4e", 0.2555, 0.2555, 0.2555]], "relaxed_in": "r²SCAN", "starting_structure": "a calculated one from the Open Quantum Materials Database", "slab": {"atoms": 88, "thickness_A": 16.1, "surface_cell": {"a": 6.22, "b": 9.84, "gamma": 71.6}}}, "values": {"mean_surface_energy_J_per_m2": null, "ionisation_energy_eV": null, "electron_affinity_eV": null}, "ground_state": {"method": "r²SCAN", "program": "dft", "energy_above_hull_meV_per_atom": 20, "magnetic_order": "none"}, "notes_on_the_results": {"notes": ["As cut, the slab has an electric field inside, from a polar cut or from charge that passes between its sides, and it wasn't relaxed. Another termination of this face needn't have one. Such a field tilts a slab's levels, and makes its energy depend on its thickness. So its figures are unreliable, and none is given as a value.", "The remaining notes are on the crystal's structure and ground state.", "Another structure of this formula, one from Alexandria in space group Pmn2_1, lies 18 meV per atom below the crystal."], "on_the_method": {"known_error": "None applies, since it gives no value."}}, "run_times": {"this_property": ["The learned potential PET-OMat, first guess at the structure, which DFT may not use (8 atoms): 12 s on 4 vCPUs (AMD EPYC).", "The learned potential PET-OMat, screening and relaxations of candidate slabs, 4 runs (at most 128 atoms): from 37 s (1 face) to 3.0 min (9 faces) on 16 vCPUs (Intel Xeon), summing to 7.7 min.", "r²SCAN single point, 15 runs (cell with vacuum): from 13 s (48 atoms, 6 k-points) to 3.3 min (88 atoms, 81 k-points) on 16 vCPUs (AMD EPYC), summing to 17 min.", "r²SCAN single point, 9 runs: from 5 s (8 atoms, 160 k-points) to 71 s (8 atoms, 3,645 k-points) on 4 vCPUs (AMD EPYC), summing to 4.0 min.", "r²SCAN relaxation in a fixed cell, 4 runs (cell with vacuum): from 13 s (32 atoms, 12 k-points, 5 steps) to 29 s (48 atoms, 8 k-points, 5 steps) on 16 vCPUs (AMD EPYC), summing to 91 s.", "r²SCAN single point with band energies, 2 runs (bands at 26 k-points, cell with vacuum): 41 s (48 atoms, 20 k-points) and 64 s (72 atoms, 15 k-points) on 16 vCPUs (AMD EPYC).", "r²SCAN single point with band energies, 2 runs (8 atoms, bands at 1 k-point): 4 s (54 k-points) and 5 s (5×5×5 k-mesh) on 4 vCPUs (AMD EPYC).", "HSE06 single point with band energies (8 atoms, 54 k-points, bands at 1 k-point): 7 s on 16 vCPUs (AMD EPYC).", "HSE06 single point, 2 runs (6 k-points, cell with vacuum): 82 s (32 atoms) and 6.8 min (48 atoms) on 16 vCPUs (AMD EPYC).", "Together these used 9.9 vCPU-hours.", "These runs were for 6 cuts of its faces together."]}}